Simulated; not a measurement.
{"material": "amorphous Al₇₅Zr₂₅ oxide", "family": "silicate glasses and oxynitrides", "design": {"base": "Al", "second": "Zr", "second_percent": 25, "third": null, "third_percent": 0, "fourth": null, "fourth_percent": 0, "nitrogen": 0}, "nominal_atomic_percent": {"Al": 28.57, "O": 61.9, "Zr": 9.52}, "method": "The learned potential PET-MAD-S 1.6 cooled 6 melts of about 98 atoms (starting temperature 3400 to 4200 K) at 74 to 93 K/ps, with its pressure corrected to DFT's, to 45% of their starting temperature, and then to 300 K in a few ps. r²SCAN+rVV10 then relaxed each glass's atoms and volume at 0 K. Springs kept the hot anions from pairing. So fast a quench leaves more disorder than a real glass has, and the composition may really crystallise or unmix. VASP then calculated the cells in r²SCAN+rVV10 at one k-point, without spin. A cell counts as relaxed if no force is over 0.15 eV/Å. A learned potential proposes how the ions follow a strain or a field, and directions in which it slides are pinned. That can leave one cell's modulus a fifth too high. The moduli are Voigt's averages, an upper bound. Neighbours are counted within 1.32 times the cation's usual distance to its three nearest anions, and their means are over the cations. The mean bond length averages each kind of bond's median. The formation energy is from the elements' crystals and molecules, whose runs had their own cutoff and k-meshes, with no correction. The electrons' responses are plain r²SCAN's. The spectrum is of independent electrons on a finer mesh, with the empty bands raised by HSE06's shift. Tauc's line is fitted where α is 30,000 to 200,000 per cm, and no gap is given where it ends well below the cells' lowest transitions. The index is at 633 nm, from ε∞ in a finite field, with that spectrum's dispersion.", "check_against_measurements": {"summary": "Against measurements on dense films and bulk glasses of oxides and oxynitrides, this method's mean error, and its root-mean-square error in a change, were: density 1% low and 5% (45 cases); Young's modulus 18% low and 21% (29 cases); index 1% high and 3% (34 cases); dielectric constant κ 3% low and 37% (76 cases); Tauc gap 13% low and 23% (31 cases, and 1 with no value). Over amorphous materials of all sorts, they were 1% high and 2% for 50 bond lengths, and 1% high and 13% for 53 coordination numbers. No formation energy or thermal conductivity was compared.", "properties": {"density": {"bar": "met", "least_change_taken_as_resolved": "12%"}, "Young's modulus": {"bar": "missed, with an error in a change of 21% (23% among films), against a bar of 11% and 64% for predicting no change", "least_change_taken_as_resolved": "26%"}, "refractive index": {"bar": "missed, with an error in a change of 4.1% among films, against a bar of 3.5% and 19% for predicting no change", "least_change_taken_as_resolved": "7%"}, "dielectric constant κ": {"bar": "missed, with an error in a change of 37% (45% among films), against a bar of 15% and 90% for predicting no change", "least_change_taken_as_resolved": "57%"}, "Tauc gap": {"bar": "missed, with an error in a change of 23%, against a bar of 9% and 39% for predicting no change", "least_change_taken_as_resolved": "26%"}, "mean bond length": {"bar": "missed, with an error in a change of 2.7% among films, against a bar of 2% and 22% for predicting no change", "least_change_taken_as_resolved": "4%"}, "mean coordination number": {"bar": "missed, with an error in a change of 13% (15% among films), against a bar of 10% and 69% for predicting no change", "least_change_taken_as_resolved": "17%"}}}, "density_g_per_cm3": {"mean": 3.845, "standard_error": 0.043, "cells": 6}, "youngs_modulus_gpa": {"mean": 145.23, "standard_error": 2.759, "cells": 6}, "refractive_index": {"mean": 1.824, "standard_error": 0.01, "cells": 4}, "static_dielectric_constant": {"mean": 12.232, "standard_error": 0.283, "cells": 4}, "tauc_gap_ev": {"mean": 5.567, "standard_error": 0.062, "cells": 4}, "mean_coordination": {"mean": 4.996, "standard_error": 0.052, "cells": 6}, "mean_bond_length_angstrom": {"mean": 1.909, "standard_error": 0.004, "cells": 6}, "formation_energy_ev_per_atom": {"mean": -3.331, "standard_error": 0.009, "cells": 6}, "reuss_lower_bound_on_youngs_modulus_gpa": 136.967, "neighbours": {"Al": {"O": {"number": 4.595, "median_distance_angstrom": 1.81}}, "O": {"Al": {"number": 2.121, "median_distance_angstrom": 1.81}, "Zr": {"number": 0.953, "median_distance_angstrom": 2.128}}, "Zr": {"O": {"number": 6.196, "median_distance_angstrom": 2.128}}}, "spectrum": {"note": "Near and below the gap it includes the defect states that so fast a quench leaves.", "photon_energy_ev": [4.6, 5.1, 5.6, 6.1, 6.6, 7.1, 7.6, 8.1, 8.6], "epsilon_2": [0.0, 0.002, 0.04, 0.252, 0.895, 1.749, 2.214, 2.531, 2.755]}, "notes_on_the_results": {"remarks": ["HSE06's highest filled and lowest empty levels at Γ, which may be a defect's, lie 5.42, 5.33, 5.09, 5.43 eV apart in the cells. It puts the six levels on each side of the gap 1.21 eV further apart, on average, than r²SCAN does.", "Tauc's line is fitted to the cells' mean r²SCAN spectrum of independent electrons, raised by that much, where α is 30,000 to 200,000 cm⁻¹. α first reaches 10,000 cm⁻¹ at 5.80 eV and 100,000 cm⁻¹ at 6.45 eV.", "The cells' own indices are 1.809, 1.849, 1.806, 1.832, and those cells' mean density is 3.843 g/cm³."]}, "run_times": ["melt and quench on the learned potential PET-MAD-S 1.6 (with VASP's single points, to correct its pressure), 5 runs (97 to 100 atoms): 5,028 to 6,593 s each on 4 vCPUs (AMD EPYC, Intel Xeon).", "r²SCAN+rVV10 relaxation in VASP, 6 runs (97 to 100 atoms): 189 to 270 s each on 16 vCPUs (AMD EPYC, Intel Xeon).", "r²SCAN response to a field in VASP, 4 runs (97 to 100 atoms): 802 to 1,256 s each on 16 vCPUs (AMD EPYC, Intel Xeon).", "r²SCAN+rVV10 force constants in VASP, 4 runs (97 to 100 atoms): 506 to 640 s each on 16 vCPUs (AMD EPYC).", "r²SCAN+rVV10 elastic constants in VASP, 6 runs (97 to 100 atoms): 415 to 946 s each on 16 vCPUs (AMD EPYC).", "HSE06 levels in VASP, 4 runs (97 to 100 atoms): 109 to 171 s each on 16 vCPUs (AMD EPYC, Intel Xeon).", "r²SCAN optical spectrum in VASP, 4 runs (97 to 100 atoms): 413 to 629 s each on 16 vCPUs (AMD EPYC, Intel Xeon).", "melt and quench on the learned potential PET-MAD-S 1.6 (100 atoms): 10,205 s on 4 vCPUs (AMD EPYC)."]}